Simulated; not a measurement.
{"formula": "CuRhO3", "space_group": "Cmmm", "property": "band gap", "method": {"name": "HSE06, without phonons or spin–orbit coupling", "program": "dft", "known_error": "In our tests HSE06 left no gap in two magnets that are measured to have one of about 1 eV or more."}, "notes": ["The calculation keeps the crystal's symmetry, so it could miss a gap that needs orbitals or charges to order, or atoms to pair.", "Spin–orbit coupling, which is left out, can open a gap in a partly filled 4d or 5d shell.", "An atomic sphere holds only a third to three quarters of a 4d or 5d ion's spin.", "The remaining notes are on the crystal's structure and ground state.", "r²SCAN binds monovalent Cu in oxides too weakly against divalent Cu and the metal, by about 0.1 eV for each Cu atom in our test against measurement. So it makes Cu₂O unstable against CuO and Cu, though the real one is stable.", "Without a U, r²SCAN can turn an insulating oxide or halide with moments into a metal.", "r²SCAN can give a metal moments that are too large, or that the real one lacks, and can choose the wrong order."], "caution": "The crystal's structure or ground state is in some doubt; see the notes after the results.", "values": {"band_gap_eV": 0.0, "sizes_of_the_largest_moments_within_atomic_spheres_μB": {"Cu": 0.76, "Rh": 0.29, "O": 0.14}}, "structure": {"cell": {"a": 7.037, "b": 9.651, "c": 3.055}, "sites": [["Cu", "2a", 0, 0, 0], ["Cu", "2b", 0.5, 0, 0], ["Rh", "4f", 0.25, 0.25, 0.5], ["O", "4j", 0, 0.1405, 0.5], ["O", "8p", 0.1882, 0.3705, 0]], "relaxed_in": "r²SCAN", "starting_structure": "a calculated one from the Alexandria database"}, "ground_state": {"method": "r²SCAN", "program": "dft", "energy_above_hull_meV_per_atom": 46, "band_gap_eV": 0.0, "magnetic_order": "ferromagnetic", "kind_of_order_is_decided_in_this_method": false}, "notes_on_the_results": {"notes": ["It isn't counted as a half-metal in HSE06: the majority spin has a gap of 1.43 eV, but the Fermi level lies at or beyond its lower edge.", "The remaining notes are on the crystal's structure and ground state.", "The magnetic order is undecided, since the lowest states are too close to rank with confidence."]}, "run_times": {"this_property": ["HSE06 single point with band energies, 2 runs (10 atoms, 150 k-points, bands at 12 k-points, spin-polarised): 45 to 64 s each on 16 vCPUs (AMD EPYC).", "PBEsol+U single point, 2 runs (10 atoms, 45 k-points, spin-polarised): 4 to 6 s each on 4 vCPUs (AMD EPYC).", "PBEsol+U search for the lowest filling of the orbitals (10 atoms, 45 k-points, spin-polarised, light settings): 7 s on 4 vCPUs (AMD EPYC).", "Together these used 30 vCPU-minutes."]}}